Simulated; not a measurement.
{"formula": "ZrGeF6", "space_group": "Fm-3m", "property": "infrared spectrum", "method": {"name": "r²SCAN, from the harmonic vibrations at Γ and the Born charges", "program": "dft", "known_error": "In our tests of r²SCAN on 200 measured infrared and Raman lines of 41 crystals, half of the frequencies were within 1.6% and nine in ten within 7%, soft ones worst, but no intensity was compared with a measurement."}, "notes": ["By symmetry, the optical modes are A1g + Eg + T2g, seen in Raman spectra alone; 3T1u, seen in infrared spectra alone; and T1g + T2u, seen in neither.", "Only a few kinds of bond are examined in naming a mode's motion, so it may also stretch others.", "The lines are at their harmonic, transverse frequencies, and a negative one is imaginary. Stability away from Γ wasn't calculated. Intensities are areas, averaged over directions and for a mole of the formula as it's written. A relative one has the largest as 100, and is null where symmetry forbids the line. Only the main shares of the kinetic energy are given.", "The remaining notes are on the crystal's structure and ground state.", "The gap of a halide in r²SCAN is typically 25 to 35% too narrow, by our tests."], "caution": "Some of these results are doubtful; see the notes after them.", "values": {"infrared_active_lines": 3, "strongest_line_cm-1": 386, "its_intensity_km_per_mol": 3060, "total_intensity_km_per_mol": 5213, "highest_polar_longitudinal_frequency_cm-1": 589, "lines": [{"frequency_cm-1": -23, "symmetry": "T1g", "relative_intensity": null, "raman_active": false, "kinetic_energy": "F 100%", "motion": "turns ZrF₆ groups"}, {"frequency_cm-1": 85, "symmetry": "T1u", "relative_intensity": 70, "raman_active": false, "kinetic_energy": "Ge 67%, F 32%"}, {"frequency_cm-1": 100, "symmetry": "T2u", "relative_intensity": null, "raman_active": false, "kinetic_energy": "F 100%", "motion": "bends ZrF₆ groups"}, {"frequency_cm-1": 165, "symmetry": "T1u", "relative_intensity": 0, "raman_active": false, "kinetic_energy": "F 80%, Zr 20%", "motion": "bends ZrF₆ groups"}, {"frequency_cm-1": 210, "symmetry": "T2g", "relative_intensity": null, "raman_active": true, "kinetic_energy": "F 100%", "motion": "bends ZrF₆ groups"}, {"frequency_cm-1": 386, "symmetry": "T1u", "relative_intensity": 100, "raman_active": false, "kinetic_energy": "F 47%, Zr 45%", "motion": "stretches Zr–F antisymmetrically"}, {"frequency_cm-1": 440, "symmetry": "Eg", "relative_intensity": null, "raman_active": true, "kinetic_energy": "F 100%", "motion": "stretches Zr–F antisymmetrically"}, {"frequency_cm-1": 614, "symmetry": "A1g", "relative_intensity": null, "raman_active": true, "kinetic_energy": "F 100%", "motion": "stretches Zr–F symmetrically"}]}, "structure": {"cell": {"a": 8.504}, "sites": [["Zr", "4a", 0, 0, 0], ["Ge", "4b", 0.5, 0.5, 0.5], ["F", "24e", 0.2371, 0, 0]], "relaxed_in": "r²SCAN", "starting_structure": "a calculated one from the Alexandria database"}, "ground_state": {"method": "r²SCAN", "program": "dft", "energy_above_hull_meV_per_atom": 119, "magnetic_order": "none"}, "notes_on_the_results": {"notes": ["The Born charges, as means over directions and each element's atoms, are 5.29 for Zr, 3.60 for Ge and −1.48 for F. A line's dipole needn't follow from the mean Born charges, since their principal values run from −3.44 to −0.50 for F. A flat surface's strongest phonon polariton, at which the permittivity is −1, lies at 531 cm⁻¹.", "The lowest vibration at Γ, at 23i cm⁻¹, is too near zero to tell whether the crystal would distort.", "The remaining notes are on the crystal's structure and ground state.", "Another structure of this formula, one built by analogy with a form of ZrSnF₆, in space group P2/c, lies 106 meV per atom below the crystal."]}, "run_times": {"this_property": ["r²SCAN DFPT Γ-point phonons, permittivity and Born charges with their ground state (8 atoms, 4×4×4 k-mesh, further k-points of its own for the field's response): 58 s on 4 vCPUs (Intel Xeon)."]}}